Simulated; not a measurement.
{"formula": "ZrIr2Zn", "space_group": "Fm-3m", "property": "relaxed structure and formation energy", "method": {"name": "r²SCAN", "program": "our DFT code", "known_error": "On alloys and other crystals with few anions or none in our tests, it missed measured formation enthalpies by 0.05 eV per atom and volumes by 1.5% on average. Its competing phases and elements may have used one too. Put on one zero, their energies agreed within 0.13 meV per atom in nine of ten, but about one magnetic run in fifty ended in another state."}, "notes": ["A learned potential took the relaxation's first steps, and DFT finished it. No distortion of lower symmetry was looked for, except any that an order of spins or orbitals brings, so the crystal may be unstable against one.", "The values with spin–orbit coupling rest on a further run, with no atom moved. All the others leave it out. In our tests on six compounds, our DFT code and VASP differed by 0.01 eV per atom on average in the coupling's effect on the formation energy.", "The hull is built from a list of measured and predicted phases of these elements, in the same method. Most of those were relaxed by a learned potential and then loosely by DFT, which in a few left the potential's cell as it was.", "In our tests the cohesive energies of 22 transition metals missed by 0.4 eV per atom on average, and a compound carries its elements' errors in proportion.", "The states at the Fermi level are averaged over about 0.1 eV.", "The formation energy is relative to ω-Zr (lower in r²SCAN than its usual form), fcc Ir and hcp Zn.", "Our list of phases has no other structure of this formula, so none was compared.", "The relaxed crystal is itself among the listed phases, one from the Materials Project."], "values": {"formation_energy_eV_per_atom": -0.735, "energy_above_hull_meV_per_atom": 0, "cohesive_energy_eV_per_atom": 6.09, "band_gap_eV": 0.0, "states_at_fermi_level_per_eV_per_atom": 0.08, "unenhanced_sommerfeld_coefficient_mJ_per_K2_per_mol_of_atoms": 0.18, "density_g_per_cm3": 14.36, "volume_Å3_per_atom": 15.65, "magnetic_order": "none", "formation_energy_with_spin_orbit_eV_per_atom": -0.713, "band_gap_with_spin_orbit_eV": 0.0, "states_at_fermi_level_with_spin_orbit_per_eV_per_atom": 0.08, "dimensions_of_bonding": 3, "is_polar": false, "nearest_neighbours_Å": {"Ir–Zn": 2.73, "Zr–Ir": 2.73}, "neighbours": {"Zr": "8 Ir at 2.73 Å and 6 Zn at 3.15 Å", "Ir": "4 Zn at 2.73 Å, 4 Zr at 2.73 Å and 6 Ir at 3.15 Å", "Zn": "8 Ir at 2.73 Å and 6 Zr at 3.15 Å"}, "lowest_mixture_of_other_formulas": [{"formula": "ZrIrZn", "space_group": "Cmcm", "share_of_atoms": 0.443, "formation_energy_eV_per_atom": -0.81, "structure_is_from": "Alexandria"}, {"formula": "ZrIr3", "space_group": "Pm-3m", "share_of_atoms": 0.409, "formation_energy_eV_per_atom": -0.802, "structure_is_from": "the Materials Project"}, {"formula": "Ir4Zn9", "space_group": "I4/mmm", "share_of_atoms": 0.148, "formation_energy_eV_per_atom": -0.305, "structure_is_from": "our own calculations"}], "energy_above_that_mixture_meV_per_atom": -2}, "structure": {"cell": {"a": 6.302}, "sites": [["Zr", "4a", 0, 0, 0], ["Ir", "8c", 0.25, 0.25, 0.25], ["Zn", "4b", 0.5, 0.5, 0.5]], "relaxed_in": "r²SCAN", "before_relaxation": {"source": "a calculated one from the Materials Project", "space_group": "Fm-3m", "cell": {"a": 6.309}, "sites": [["Zr", "4a", 0, 0, 0], ["Ir", "8c", 0.25, 0.25, 0.25], ["Zn", "4b", 0.5, 0.5, 0.5]]}}, "notes_on_the_results": {"notes": ["No lower state came from starting with parallel spins.", "It has no gap, as the valence and conduction bands overlap, by at least 0.66 eV.", "With spin–orbit coupling it has no gap, as the valence and conduction bands overlap by at least 0.43 eV. Without it there is none, as they overlap by at least 0.66 eV. The two overlaps come from different k-points, so a change in them needn't all be the coupling's."]}, "run_times": {"relaxation_and_ground_state": ["The learned potential PET-MAD, first guess at the structure, which DFT may not use (4 atoms): 16 s on 4 vCPUs (AMD EPYC).", "Our DFT code, r²SCAN single point, 4 runs (4 atoms): from 5 s (8×8×8 k-mesh, light settings) to 7 s (8×8×8 k-mesh, spin-polarised, light settings) on 4 vCPUs (AMD EPYC), summing to 24 s.", "Our DFT code, r²SCAN relaxation, 2 runs (4 atoms): 9 s (9×9×9 k-mesh, 5 steps) and 15 s (15×15×15 k-mesh, 4 steps) on 4 vCPUs (AMD EPYC).", "Our DFT code, r²SCAN single point with band energies, 3 runs (4 atoms, 9×9×9 k-mesh): from 5 s (bands at 8 k-points) to 11 s (bands at 377 k-points) on 4 vCPUs (AMD EPYC), summing to 26 s.", "Our DFT code, r²SCAN single point with density of states (4 atoms, 13×13×13 k-mesh): 6 s on 4 vCPUs (AMD EPYC).", "Our DFT code, r²SCAN+SOC single point with density of states (4 atoms, 13×13×13 k-mesh): 5 s on 16 vCPUs (AMD EPYC).", "Our DFT code, r²SCAN+SOC single point with band energies (4 atoms, 13×13×13 k-mesh, bands at 9 k-points): 16 s on 4 vCPUs (AMD EPYC).", "Together these used 8.8 vCPU-minutes."]}}